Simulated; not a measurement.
{"formula": "Tm2S3", "space_group": "Ia-3", "property": "relaxed structure and ground state", "method": {"name": "vdW-DF3-opt2", "program": "VASP 6.6.1", "in_general": "The crystal is relaxed with density functional theory in VASP, a plane-wave PAW code, using vdW-DF3-opt2, a nonlocal van der Waals functional, with spin. DFT starts from a learned potential's guess (PET-MAD or PET-OMat) where that lies near the starting structure, and from the starting structure too where the guess goes far. A few collinear magnetic orders are tried wherever a moment survives, and the relaxation keeps the starting symmetry unless such an order lowers it. All this is at 0 K, for perfectly ordered crystals, without zero-point energy, spin–orbit coupling or a Hubbard U. VASP gives the energies, forces and stresses, and our own optimiser moves the atoms and the cell, with the stress corrected for the finite cutoff.", "caveats": ["Tm's empty 4f level may really lie below the conduction band, and narrow the gap.", "Holding 4f in the core can leave false steps in formation energy against La and Lu, which keep it in the valence. We haven't measured them in vdW-DF3-opt2. A frozen 4f shell overstates the lanthanides' contraction. In our r²SCAN tests against measured cells, insulators' volumes were typically 2% too large with Pr or Nd and 1 to 2% too small with Dy to Tm, against 0.5% too large with Y, La or Lu.", "Our PAW files hold the 4f electrons of Tm in the core, as those of a trivalent ion, so its 4f moments and levels are left out unless a method treats that shell by name."]}, "notes": ["Tm is calculated as trivalent, with its 4f electrons held in the core, so their moment and levels are left out."], "structure": {"cell": {"a": 12.436}, "sites": [["Tm", "8a", 0, 0, 0], ["Tm", "24d", 0.2991, 0, 0.25], ["S", "48e", 0.0884, 0.1443, 0.6333]], "relaxed_in": "vdW-DF3-opt2", "starting_structure": "a measured one from the Crystallography Open Database", "before_relaxation": {"space_group": "Ia-3", "cell": {"a": 12.489}, "sites": [["Tm", "8a", 0, 0, 0], ["Tm", "24d", 0.2978, 0, 0.25], ["S", "48e", 0.0891, 0.1438, 0.6334]]}}, "values": {"volume_Å3_per_atom": 24.04, "density_g_per_cm3": 6.0, "formation_energy_eV_per_atom": -2.176, "band_gap_eV": 2.15, "least_direct_gap_eV": 2.15, "magnetic_order_without_4f_moments": "none"}, "measured": ["Measured at an unlisted temperature: a = 12.489 Å (Zhurnal Neorganicheskoi Khimii 35, 869, 1990; COD 1537163). The relaxed volume is 1.3% smaller. In the measured cell, the relaxed fractional coordinates put every atom within 0.02 Å of its measured place."], "notes_on_the_results": {"notes": ["Relaxed Tm₂S₃: space group Ia-3, 40 atoms in the primitive cell, 24.04 Å³ per atom, 6.00 g/cm³", "Neighbours: Tm1 has 6 S at 2.68 Å [TmS₆ octahedron, angles 83 to 97°]. Tm2 has 6 S (2 at 2.68 and 4 at 2.70 Å). S has 4 Tm (2 at 2.68 and 2 at 2.70 Å). The shortest Tm–Tm distance is 3.99 Å.", "Formation energy: −2.176 eV per atom, from hcp Tm (space group P6_3/mmc) and orthorhombic S₈ (space group Fddd).", "Holding 4f in the core can leave false steps in formation energy against La and Lu, which keep it in the valence. We haven't measured them in vdW-DF3-opt2. A frozen 4f shell overstates the lanthanides' contraction. In our r²SCAN tests against measured cells, insulators' volumes were typically 2% too large with Pr or Nd and 1 to 2% too small with Dy to Tm, against 0.5% too large with Y, La or Lu. Tm's empty 4f level may really lie below the conduction band, and narrow the gap.", "Magnetism: no moments survive from a start with parallel spins. Tm's 4f moment is left out, since its 4f electrons are held in the core.", "Band gap (vdW-DF3-opt2): 2.15 eV, direct, at Γ."]}, "run_times": {"this_calculation": ["The learned potential PET-OMat, first guess at the structure, which DFT may not use (40 atoms): 7 s on 4 vCPUs (Intel Xeon).", "VASP, vdW-DF3-opt2 single point, 2 runs (40 atoms): 2.1 min (2×2×2 k-mesh, spin-polarised, light settings) and 2.2 min (3×3×3 k-mesh) on 32 vCPUs.", "The learned potential PET-OMat, finite-difference Hessian to precondition DFT's relaxation (40 atoms): 10 s on 4 vCPUs (Intel Xeon).", "VASP, vdW-DF3-opt2 relaxation (40 atoms, 2×2×2 k-mesh, 3 steps): 4.6 min on 32 vCPUs (AMD EPYC).", "VASP, vdW-DF3-opt2 single point with band energies (40 atoms, 3×3×3 k-mesh, bands at 10 k-points): 4.2 min on 32 vCPUs (AMD EPYC).", "Together these used 7.0 vCPU-hours."]}}